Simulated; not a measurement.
{"step": "CH3CH(CH2)NC(CH3)NCH(CH3)CH3* + O* → CH3CH(CH)NC(CH3)NCH(CH3)CH3* + OH*", "face": "Co(0001)", "about": "Part of a network of reactions for the thermal atomic layer deposition of Co on itself. The slab was cut from the crystal at rev-vdW-DF2's lattice (a = 2.478, c = 4.003 Å), and is 6.0 Å thick, with its lowest 50% of atoms held. It's a magnet in rev-vdW-DF2, with up to 1.7 μB on an atom, and the learned potentials that proposed its structures take no spin. In rev-vdW-DF2's tests of this slab with Cl, CO and an adatom, a finer k-mesh than the energies' moved an energy of adsorption by up to 0.02 eV (1.2%), a wider cell (where the site was the same) by 0.01 eV (0.7%), and more held layers by 0.02 eV (0.9%), where the percentages are of those energies' mean size. r²SCAN+rVV10 makes the clean slab a stronger magnet than rev-vdW-DF2 does (1.80 μB an atom against 1.67), and can stand apart on it: counted from CH₄ and H₂, it puts a C atom 0.67 eV higher, against at most 0.13 on the pure metals without spin.", "method": "Plane-wave PAW DFT in our DFT code. rev-vdW-DF2 made the structures and vibrations, from starts that learned potentials proposed, and r²SCAN+rVV10, optB88-vdW and RPBE are single points on those structures. optB88-vdW is close kin to rev-vdW-DF2, so their agreement shows little, and RPBE has no dispersion, so it binds large fragments too weakly. A star marks what is adsorbed. Each fragment is alone in its cell on a clean face, where a film that grows is crowded and rough. Energies are electronic, with no zero-point energy unless they say so. The slab is Co100, with its lowest 50 atoms held, in a cell of 1.33 nm² by 22.5 Å, with a dipole correction. Its k-mesh is 2×2 shifted for structures and 2×2 shifted for energies, which are extrapolated from a Gaussian smearing of 0.2 eV. Each energy had a search for lower electronic states. rev-vdW-DF2's also tested for a magnet, and the other methods have spin only where it found one. Wavenumbers are with the slab held still, so by the reduced mass the stretch of a bond to one of its atoms is too low, by up to about half where that atom is much the lighter. Reactants and products are each at their lowest found, and apart, from runs that aren't among those timed here. Atoms count as bonded within 1.22 times the sum of their covalent radii plus 0.1 Å, and hollows of different stacking aren't told apart.", "search": "The learned potential PET-MAD began 18 scans and 40 guesses with the bonds half made, and refined the lowest, which it also tried at 24 other places. Another learned potential climbed from 32 copies of the lowest tops. DFT tried 4 of the lowest paths, and a lower one may exist. Moves between sites and conformers are taken to be faster than the step. One calculator jumped between all these structures, which is the likely cause of any warning on its trajectory's energy.", "known_errors": ["Against 15 barriers of small molecules on Ru, Rh, Ir and NiAl, derived from measurements (three are those of functionals that match molecular beams, one of them RPBE), the mean absolute error was 0.41 eV (46% of the mean size) in rev-vdW-DF2, 0.50 (55%) in r²SCAN+rVV10, 0.35 (39%) in optB88-vdW and 0.16 (18%) in RPBE. On average rev-vdW-DF2 put the 7 from the gas 0.56 eV (77%) too low, the 5 splittings on the surface 0.29 eV (31%) too low and the 3 recombinations 0.28 eV (22%) too high. In rev-vdW-DF2, 29 differences between them of over 0.2 eV (0.87 on average) were 58% off, and 86% had the right sign. So rev-vdW-DF2 missed our pass mark (0.2 eV and 25%, with differences under 50% off and 85% right in sign). RPBE met it. Trends between faces are barely tested. No measured case had a halogen, a precursor or a large ligand, or was on Mo or a silicide.", "A random 162 steps were searched again on PET-MAD alone, about three times as hard and from another seed. In rev-vdW-DF2 its top was over 0.1 eV lower (about 14% of a typical barrier) in 24, and that much higher in 11. Only 10 of the lower ones were converged saddles that lead to the products, and those were at most 0.5 eV lower.", "As a test of the program alone, VASP made r²SCAN+rVV10 single points on the same structures for 1099 steps of smaller fragments without spin. Its barriers differed from our DFT code's by a mean 0.004 eV (0.6% of their mean size), and by at most 0.03."], "outcome": "The top is a saddle that was converged on DFT's forces, with a negative curvature along its mode. DFT relaxations from its two sides gave the structures before and after it. Those could stop at 0.05 eV/Å, so either may be a shelf and no true minimum.", "top_above_the_reactants_eV": {"rev-vdW-DF2": 1.18, "r²SCAN+rVV10": 1.03, "optB88-vdW": 1.25, "RPBE": 1.23, "range": "0.22 eV, 19% of their mean size (0.22 eV without RPBE)"}, "reaction_energy_eV": {"rev-vdW-DF2": 0.23, "r²SCAN+rVV10": 0.19, "optB88-vdW": 0.21, "RPBE": 0.06, "range": "0.17 eV, 99% of their mean size (0.04 eV without RPBE)", "signs": "agree"}, "rates": {"about": "By transition-state theory, at kT/h over the highest in free energy of the top and the two sides, with no tunnelling, diffusion or count of equivalent paths. Where two fragments meet, a constant is per site, and is to be multiplied by both coverages. The adsorbate's atoms vibrate harmonically on a rigid slab, with imaginary modes and those under 50 cm⁻¹ raised to that, which understates the entropy of what is loosely bound.", "°C": [200, 300, 400], "forward": {"rev-vdW-DF2_zero_point_change_to_the_top_eV": -0.15, "rev-vdW-DF2_prefactor_over_the_top_at_300_°C_per_s": "1.0e+13", "log10_rate_constant_per_s": {"rev-vdW-DF2": [1.9, 3.9, 5.3], "r²SCAN+rVV10": [3.6, 5.3, 6.5], "optB88-vdW": [1.3, 3.4, 4.9], "RPBE": [1.4, 3.5, 5.0], "range": [2.3, 1.9, 1.6], "range_without_RPBE": [2.3, 1.9, 1.6]}}, "backward": {"rev-vdW-DF2_zero_point_change_to_the_top_eV": -0.13, "rev-vdW-DF2_prefactor_over_the_top_at_300_°C_per_s": "2.6e+12", "log10_rate_constant_per_s": {"rev-vdW-DF2": [3.6, 5.2, 6.2], "r²SCAN+rVV10": [4.8, 6.1, 7.0], "optB88-vdW": [2.7, 4.4, 5.6], "RPBE": [1.3, 3.2, 4.6], "range": [3.5, 2.9, 2.4], "range_without_RPBE": [2.1, 1.7, 1.4]}}}, "in_rev-vdW-DF2": {"apart": {"CH3CH(CH2)NC(CH3)NCH(CH3)CH3*": "C to 2 Co; N to 2 Co (×2); C to 1 Co", "O*": "O to 3 Co", "CH3CH(CH)NC(CH3)NCH(CH3)CH3*": "C to 3 Co; N to 1 Co; N to 2 Co", "OH*": "O to 3 Co"}, "along_the_path": {"before": {"eV_against_the_top_on_the_structures_mesh": -0.96, "parting_C1–H2_Å": 1.12, "forming_H2–O27_Å": 2.21, "bonded": "C to 2 Co; N to 2 Co (×2); C to 1 Co; O to 3 Co"}, "top": {"eV_against_the_top_on_the_structures_mesh": 0.0, "parting_C1–H2_Å": 1.5, "forming_H2–O27_Å": 1.27, "bonded": "C to 2 Co; H to 1 Co; N to 2 Co (×2); C to 1 Co; O to 3 Co"}, "after": {"eV_against_the_top_on_the_structures_mesh": -0.71, "parting_C1–H2_Å": 2.99, "forming_H2–O27_Å": 0.97, "bonded": "C to 2 Co; N to 2 Co (×2); C to 1 Co; O to 3 Co"}}, "at_the_top": {"bonds_to_the_slab_Å": {"C1–Co(s)": [2.0, 2.03], "H2–Co(s)": [1.75], "N10–Co(s)": [1.99, 2.05], "C11–Co(s)": [2.07], "N16–Co(s)": [1.97, 2.03], "O27–Co(s)": [1.91, 1.92, 2.1]}, "own_bonds_Å": {"C1–C4": 1.54, "C4–C6": 1.53, "C4–N10": 1.5, "N10–C11": 1.39, "C11–C12": 1.51, "C11–N16": 1.42, "N16–C17": 1.51, "C17–C19": 1.52, "C17–C23": 1.53}, "bader_charge_e": -1.76, "bader_charges_e": {"C1": -0.52, "C4": 0.32, "C6": 0.02, "N10": -1.04, "C11": 0.66, "C12": 0.02, "N16": -1.02, "C17": 0.31, "C19": 0.02, "C23": 0.01, "O27": -1.0}, "work_function_eV": {"clean": 5.22, "with_it": 4.18}, "d_band_centre_of_the_bonded_atoms_when_clean_eV": -1.39, "moment_of_the_cell_μB": {"clean": 165.6, "with_it": 164.6}, "largest_move_of_a_slab_atom_Å": 0.17, "wavenumbers_cm-1": "1601i 75 82 98 101 126 169 199 203 213 216 239 249 257 268 276 310 336 348 385 402 410 441 465 502 524 545 587 645 698 762 796 850 884 894 922 931 955 974 997 1023 1054 1077 1092 1106 1141 1175 1190 1240 1258 1267 1277 1331 1341 1342 1350 1362 1415 1420 1424 1428 1432 1438 1443 1455 1457 2738 2805 2922 2929 2935 2935 2937 2994 3001 3004 3008 3010 3014 3021 3047", "structure_Å": "C1 0.00 0.00 1.59; H2 -0.66 -1.33 1.71; H3 0.84 -0.46 2.15; C4 -0.60 1.12 2.46; H5 0.24 1.66 2.93; C6 -1.50 0.54 3.56; H7 -1.87 1.33 4.23; H8 -2.36 0.03 3.11; H9 -0.94 -0.19 4.17; N10 -1.43 2.07 1.65; C11 -1.54 3.40 2.02; C12 -0.65 3.98 3.09; H13 -0.63 5.07 3.01; H14 -1.00 3.71 4.11; H15 0.39 3.62 2.99; N16 -2.70 4.12 1.62; C17 -3.64 4.64 2.68; H18 -4.51 4.99 2.08; C19 -4.13 3.50 3.57; H20 -4.95 3.87 4.22; H21 -3.33 3.13 4.23; H22 -4.52 2.67 2.97; C23 -3.16 5.85 3.47; H24 -4.03 6.32 3.95; H25 -2.69 6.59 2.80; H26 -2.45 5.59 4.27; O27 -0.89 -2.53 1.37; Co(s) -0.95 -0.92 0.04; Co(s) 0.41 1.11 -0.03; Co(s) -2.23 1.19 0.05; Co(s) -0.79 3.24 0.09; Co(s) -3.48 3.31 0.01; Co(s) -2.17 5.39 0.12; Co(s) -2.20 -3.14 0.10; Co(s) 0.36 -3.16 0.07"}}, "notes": ["Whatever has over nine atoms other than H is in a wider cell than the rest. Each energy is taken against its own cell's clean slab."], "doubts": ["Some of these results are doubtful; see the notes after them."], "notes_on_the_results": {"doubts": ["The top changes the cell's moment by -1.0 μB in rev-vdW-DF2, but by +1.7 in r²SCAN+rVV10, so their magnetic states may differ."]}, "run_times": ["a search for a fragment's poses with the learned potential PET-MAD (126 atoms): 1,593 s on 16 vCPUs (Intel Xeon).", "a search for a step's saddles with the learned potential PET-MAD (127 atoms): 1,835 s on 16 vCPUs (Intel Xeon).", "rev-vdW-DF2 search for a saddle and its ends in our DFT code, with the learned potential PET-MAD choosing the steps, 2 runs (127 atoms): 3,082 to 8,551 s each on 16 vCPUs (Intel Xeon).", "rev-vdW-DF2 relaxation of a slab in our DFT code (100 atoms): 225 s on 16 vCPUs (AMD EPYC).", "rev-vdW-DF2 single point on a slab in our DFT code, with a search for lower electronic states, 3 runs (100 to 127 atoms): 259 to 1,350 s each on 16 vCPUs (AMD EPYC, Intel Xeon).", "r²SCAN+rVV10 single point on a slab in our DFT code, with a search for lower electronic states, 2 runs (100 to 127 atoms): 455 to 1,151 s each on 16 vCPUs (AMD EPYC).", "optB88-vdW single point on a slab in our DFT code, with a search for lower electronic states, 2 runs (100 to 127 atoms): 285 to 1,030 s each on 16 vCPUs (AMD EPYC, Intel Xeon).", "RPBE single point on a slab in our DFT code, with a search for lower electronic states, 2 runs (100 to 127 atoms): 281 to 525 s each on 16 vCPUs (AMD EPYC).", "searches for saddles and their ends with a learned potential, and not DFT (127 atoms): 15 s on one shared H100.", "rev-vdW-DF2 force constants of an adsorbate by finite differences in our DFT code, 5 runs (127 atoms): 1,734 to 4,370 s each on 16 vCPUs (Intel Xeon)."]}